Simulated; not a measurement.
{"formula": "Sm4Co3Ga16", "space_group": "P4/mmm", "property": "plasma frequency and Fermi velocity", "method": {"name": "r²SCAN", "program": "Our DFT code and BoltzTraP2 26.3.1", "known_error": "In our tests on 28 metals, its plasma frequencies missed the measured ones by 13% in the median and were mostly too high, most of all in the magnets Fe and FeSn, at 1.7 and 2.6 times the measured."}, "notes": ["BoltzTraP2 interpolated the bands from 354 irreducible k-points. The sums over the Fermi surface are at 300 K, without spin–orbit coupling. The plasma frequency is Drude's, unscreened. All electrons are taken to have one mean free path λ, which isn't calculated. Correlations that make electrons heavier are left out.", "The remaining notes are on the crystal's structure and ground state.", "Sm is calculated as trivalent, with its 4f electrons held in the core, so their moment and levels are left out. Its PAW file is pslibrary's, regenerated with an added f projector that was set by agreement with VASP."], "values": {"plasma_frequency_eV": 2.75, "rms_fermi_velocity_1e5_m_per_s": 5.69, "resistivity_times_mean_free_path_1e-16_ohm_m2": 39.2, "lowest_plasma_frequency_eV": 1.54, "highest_plasma_frequency_eV": 3.19, "resistivity_times_mean_free_path_along_best_axis_1e-16_ohm_m2": 30.0, "resistivity_times_mean_free_path_along_worst_axis_1e-16_ohm_m2": 103}, "structure": {"cell": {"a": 6.026, "c": 11.132}, "sites": [["Sm", "4i", 0, 0.5, 0.196], ["Co", "1a", 0, 0, 0], ["Co", "2e", 0, 0.5, 0.5], ["Ga", "2g", 0, 0, 0.2196], ["Ga", "2h", 0.5, 0.5, 0.1916], ["Ga", "4j", 0.281, 0.281, 0], ["Ga", "8r", 0.2488, 0.2488, 0.3869]], "relaxed_in": "r²SCAN", "starting_structure": "a measured one from the Crystallography Open Database"}, "ground_state": {"method": "r²SCAN", "program": "our DFT code", "energy_above_hull_meV_per_atom": 0, "magnetic_order_without_4f_moments": "none"}, "notes_on_the_results": {"notes": ["The plasma frequency is 3.19 eV in the ab plane and 1.54 along c, with a root mean square of 2.75. On their own k-mesh, these sums have 0.16 states per eV and atom at the Fermi level.", "The resistivity times λ is 30.0 × 10⁻¹⁶ Ω m² in the ab plane and 103 along c, with a harmonic mean of 39.2."]}, "run_times": {"this_property": ["Our DFT code, r²SCAN single point with band energies, 7 runs (23 atoms, 128 k-points): from 14 s (bands at 30 k-points) to 92 s (bands at 320 k-points) on 16 vCPUs (AMD EPYC), summing to 6.4 min.", "BoltzTraP2, band interpolation and Boltzmann transport, 4 runs (23 atoms): from 3 s (8 bands, 30 irreducible k-points) to 4 s (9 bands, 354 irreducible k-points) on 4 vCPUs (AMD EPYC), summing to 14 s.", "Together these used 1.7 vCPU-hours."]}}